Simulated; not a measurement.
{"formula": "ScSb3Te6", "space_group": "R-3m", "property": "large polarons", "method": {"name": "r²SCAN+rVV10, by Fröhlich's model and Feynman's solution of it, from the band masses, the Born charges and the vibrations at Γ, with the response to a field in r²SCAN", "program": "dft", "known_error": "In our tests on six simple semiconductors and halides, the electrons' coupling lay within 20% of the value that follows from measurements in five (listed by Devreese, arXiv:cond-mat/0004497) and was half of it in CuCl (whose measured phonon we took from memory), and holes, edges of d or f bands and compounds of Pb, Bi or Po weren't tested."}, "notes": ["Spin–orbit coupling is left out. Where the edge is made of the p, d or f levels of Sb or Te, it can change a mass severalfold, and the other values change with the mass.", "Masses are in electron masses, at the polar phonons' energy from each band edge, and α is the Fröhlich coupling. The model leaves out short-range forces, which can trap a carrier whatever its α.", "Here k is in the reciprocal vectors of the cell that is given.", "The remaining notes are on the crystal's structure and ground state.", "Without spin–orbit coupling, a narrow gap in r²SCAN+rVV10 of a compound of Sb, Te, Hg or Tl can be too wide as well as too narrow."], "caution": "Some of these results are doubtful; see the notes after them.", "values": {"electron_frohlich_coupling": null, "electron_polaron_binding_meV": null, "electron_polaron_mass_m_e": null, "hole_frohlich_coupling": 0.573, "hole_polaron_binding_meV": 9.0, "hole_polaron_mass_m_e": 0.51, "mean_longitudinal_polar_phonon_meV": 16}, "structure": {"cell": {"a": 8.486, "c": 31.159}, "sites": [["Sc", "6c", 0, 0, 0.3897], ["Sb", "18h", 0.166, 0.834, 0.9348], ["Te", "3a", 0, 0, 0], ["Te", "6c", 0, 0, 0.2133], ["Te", "9e", 0.5, 0, 0], ["Te", "18h", 0.1575, 0.8425, 0.5524]], "relaxed_in": "r²SCAN+rVV10", "starting_structure": "an ordered model of a disordered alloy, made by putting other elements into a structure from the Materials Project or the Crystallography Open Database and relaxing it with the learned potential PET-OMat"}, "ground_state": {"method": "r²SCAN+rVV10", "program": "dft", "energy_above_hull_meV_per_atom": 8, "magnetic_order": "none"}, "notes_on_the_results": {"notes": ["ε∞ is 21.27 and ε₀ is 55.0, and 1/ε∞ − 1/ε₀, as a mean over directions, is 0.0273. The longitudinal polar modes that screen most lie between 10 and 24 meV.", "Electrons, at Γ: the conductivity mass is 0.47, and α uses ⟨√m⟩² = 0.52, over 2 bands. Summed over the polar modes, α is 0.59, and with a mean phonon of 16 meV the length √(ħ/2mω) is 21.7 Å. The polaron is bound by 9.2 meV, and its mass is 0.53. With the band's anisotropy, the coupling is taken to add to the polaron's mass as α = 0.66 would in a round band. By direction and band, the masses run from about 0.24 to 2.3 or more, so one mass stands for them only roughly. None of these numbers for the electrons counts as a value, since in r²SCAN+rVV10 another valley at the zone-boundary point k = (0, 0, 1.5), or a flat stretch of the band, lies within 0.05 eV of their edge, and the model leaves that out.", "Holes, at the zone-boundary point k = (0, 0.5, 1): the conductivity mass is 0.46, and α uses ⟨√m⟩² = 0.49. Summed over the polar modes, α is 0.57, and with a mean phonon of 16 meV the length √(ħ/2mω) is 22.4 Å. The polaron is bound by 9.0 meV, and its mass is 0.51. Another valley at Γ, 0.10 eV further from the gap, is left out.", "With so narrow a calculated gap, ε∞ and a light band's mass can be far off, and the polarons' values with them."]}, "run_times": {"this_property": ["r²SCAN+rVV10 finite-difference Γ-point phonons with their ground state (20 atoms, 108 k-points): 7.7 min on 16 vCPUs (AMD EPYC).", "r²SCAN DFPT permittivity and Born charges with their ground state (20 atoms, 108 k-points, 256-point k-mesh for the density and further k-points of its own for the field's response): 7.1 min on 16 vCPUs (AMD EPYC).", "r²SCAN+rVV10 single point with band energies, 7 runs (20 atoms, 49 k-points): from 7 s (bands at 3 k-points) to 29 s (bands at 98 k-points) on 16 vCPUs (AMD EPYC), summing to 91 s.", "r²SCAN+rVV10 single point with band energies (20 atoms, 49 k-points, bands at 1 k-point): 14 s on 4 vCPUs (AMD EPYC).", "Together these used 4.4 vCPU-hours."]}}